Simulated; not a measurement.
{"formula": "BaMgAlGe2", "space_group": "I-4m2", "property": "Bader charges", "method": {"name": "r²SCAN, with Bader's analysis of the density", "program": "our DFT code", "known_error": "In our tests on over 100 crystals, our DFT code's and VASP's mean charges of an element differed by 0.01 e in the median, and by about 0.3 e at most, in perchlorates, where our DFT code's match a calculation with all the electrons."}, "notes": ["A Bader charge is not an oxidation state: in a salt it's usually smaller, and in an alloy it also counts how the atoms share the space.", "Our own script averages the atoms' charges, and gives any maximum of the density on a bond between two like atoms of a non-metal or metalloid to those atoms.", "Electrons between the atoms, as in an electride, count as an atom's unless the density has a maximum there."], "values": {"mean_charges_e": {"Ba": 1.25, "Mg": 1.55, "Al": 1.06, "Ge": -1.93}, "mean_basin_volumes_Å3": {"Ba": 27.2, "Mg": 6.7, "Al": 14.8, "Ge": 35.6}}, "structure": {"cell": {"a": 4.42, "c": 12.285}, "sites": [["Ba", "2a", 0, 0, 0], ["Mg", "2c", 0, 0.5, 0.25], ["Al", "2d", 0, 0.5, 0.75], ["Ge", "4e", 0, 0, 0.3755]], "relaxed_in": "r²SCAN", "starting_structure": "a calculated one from the Alexandria database"}, "ground_state": {"method": "r²SCAN", "program": "our DFT code", "energy_above_hull_meV_per_atom": 37, "magnetic_order": "none"}, "run_times": {"this_property": ["Our DFT code, r²SCAN single point with Bader charges (5 atoms, 800 k-points): 14 s on 4 vCPUs (AMD EPYC)."]}}